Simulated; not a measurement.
{"material": "amorphous SiO₂/largely crystalline HfO₂ with an oxide layer of 75% Y and 25% Mg", "family": "dipole layers between amorphous silica and largely crystalline hafnia", "design": {"dopant": "Mg", "codopant": "Y", "share": 75}, "added_cations_1e14_per_cm2": {"Mg": 1.81, "Y": 5.44}, "method": "Learned potentials made this structure. NEP89 quenched the two films, and PET-MAD relaxed them, and then, with every mass set to 25 u, melted the middle of the stack at 5000 K, held it at 3200 K for 4.5 ps, cooled it to 1400 K in 9 ps and then to 100 K, and relaxed it. r²SCAN at 500 eV (PAW, Γ point, dipole correction) then relaxed it for up to 12 steps, towards 0.12 eV/Å. Atoms tagged 0 stayed where the potentials put them, and those tagged 2 moved as one body. The undoped stacks' and crystalline oxides' values were calculated beforehand in the DFT code, with the same PAW files. A threshold shift is the vacuum step of a blank, which is the same stack with a layer of HfO₂, less this stack's.", "check_against_measurements": "This method missed its check: for six elements, differences between mean shifts were 0.32 V off, where 0.25 was allowed and predicting no change gives 0.44. That supports a large change's direction, and not its size. The other quantities are unchecked. Measured with Y alone, in other stacks: −0.14 V for 0.1 nm of its oxide, and −0.22 V for 0.7 nm (Zheng et al., IEEE Transactions on Electron Devices, 2022).", "limits": "There is no silicon channel, gate metal or fixed charge, and the layer was put at the interface by hand. The potentials have no explicit long-range electrostatics. PET-MAD's energies favour large dipoles more than r²SCAN's do, so it probably exaggerates differences between layers. The slab's free faces can set its gap. The melt's height is fixed by an assumed volume for each oxide, which the added thickness mostly repeats.", "note": "This is one small glass. Its step scatters from glass to glass by 0.6 to 1.2 V, depending on the layer, so only the mean of many is a prediction. A state's shares are as the DFT code divides it among the atoms, and another division would give other shares.", "zero_of_the_shifts": "The blank only adds HfO₂ to HfO₂, which should shift nothing, yet its vacuum step lies 0.26 ± 0.05 V from that of the stack with no layer, for an unknown cause. So the zero of these shifts is unsure by about that much, and those from the blank were mostly more negative than the measured ones.", "threshold_shift_of_all_cells_V": {"mean": -0.417, "standard_error": 0.074, "cells": 127, "mean_from_the_stack_with_no_layer": -0.151}, "r2SCAN": {"vacuum_step_hafnia_less_silica_eV": -0.669, "slab_gap_eV": 4.183, "highest_filled_state_shares": {"O": 0.96, "Si": 0.0, "Hf": 0.04, "Y": 0.0, "Mg": 0.0}, "lowest_empty_state_shares": {"O": 0.49, "Si": 0.01, "Hf": 0.44, "Y": 0.05, "Mg": 0.01}, "threshold_shift_V": -0.727, "largest_force_left_eV_per_angstrom": 0.096, "dopants": {"Mg": {"effective_coordination_number": 4.83, "oxygen_bond_angstrom": 2.065, "share_of_its_oxygens_on_Si": 0.4, "share_of_its_oxygens_on_Hf": 0.6}, "Y": {"effective_coordination_number": 5.23, "oxygen_bond_angstrom": 2.276, "share_of_its_oxygens_on_Si": 0.45, "share_of_its_oxygens_on_Hf": 0.66}}, "Si_O_Si_bridges": 43, "oxygens_on_one_Si": 11, "O_O_bonds": 0}, "structure_from_the_learned_potentials": {"cell_angstrom": [10.5, 10.5, 29.0], "elements": "O O Si O Si O O O O O Si Si O O O O O O O Si O O Si O O O O O Si O O O O Si O Si O Si O O Si O O O Si O O O Si O Si Si Si Si Si O O O O O O O O O Si Si Si Si O Si O Si O O O Hf O O O O O O O Hf Hf O O O O O Hf Hf O O O O O O Hf Hf O O Hf O Hf O O Hf Hf O Hf Hf O O Hf O Hf O O Hf O O O O O O Hf O Hf O O Hf O O O Hf O Hf Hf O O Hf Hf O Y Y O O O Mg O O Mg O O O Y O O O Y Y Y", "tags": "1110110010000111110001001100101010111010100110110100000000110000011111112122121211122221112122111121111112211221122212222121222211221112112221121111111111111111111", "positions_angstrom": [[2.345, 3.454, 11.851], [10.436, 4.241, 9.737], [1.117, 0.673, 9.191], [2.556, 7.418, 8.747], [9.092, 2.946, 12.21], [5.841, 8.571, 15.051], [2.048, 0.667, 7.92], [3.734, 3.728, 5.986], [1.241, 9.68, 9.821], [0.396, 8.59, 7.702], [4.088, 7.032, 8.397], [5.14, 9.681, 6.868], [4.251, 5.845, 7.309], [9.035, 1.862, 13.45], [6.11, 2.322, 11.887], [7.879, 4.089, 12.402], [0.44, 7.359, 10.19], [10.42, 3.824, 12.157], [7.866, 5.01, 7.597], [4.957, 4.532, 6.671], [5.914, 10.472, 8.069], [8.127, 10.498, 9.529], [1.022, 4.642, 8.56], [4.654, 8.32, 7.607], [8.871, 2.028, 10.886], [9.96, 7.576, 12.581], [7.579, 8.41, 7.898], [7.849, 2.363, 8.337], [2.109, 8.572, 13.957], [9.134, 9.117, 5.826], [4.35, 2.273, 14.007], [1.551, 3.405, 7.648], [6.898, 4.098, 10.012], [1.189, 8.236, 9.05], [5.739, 0.091, 13.245], [0.822, 7.284, 11.765], [6.282, 8.918, 10.18], [7.139, 3.821, 8.417], [5.224, 8.036, 12.396], [9.204, 5.132, 5.454], [1.1, 4.392, 11.034], [6.347, 9.361, 5.792], [3.873, 10.435, 6.194], [2.138, 4.903, 9.731], [5.026, 1.472, 12.74], [7.524, 7.031, 5.711], [5.243, 4.778, 12.184], [10.177, 1.193, 8.707], [2.306, 0.413, 6.336], [1.599, 1.683, 10.321], [7.704, 5.474, 6.049], [7.001, 9.549, 8.892], [0.225, 5.644, 5.842], [2.143, 3.384, 6.106], [7.676, 8.526, 6.273], [5.615, 3.677, 7.888], [6.231, 4.824, 5.642], [2.024, 1.841, 5.603], [4.81, 6.822, 9.845], [7.631, 8.697, 13.157], [0.423, 7.21, 5.386], [0.58, 5.734, 7.436], [1.295, 9.807, 5.671], [1.266, 4.502, 5.277], [0.193, 8.676, 6.111], [5.843, 7.538, 10.902], [6.416, 3.902, 11.546], [8.742, 1.48, 9.36], [1.436, 5.787, 11.998], [6.053, 9.005, 13.473], [3.783, 1.168, 11.736], [2.277, 1.784, 11.772], [9.169, 6.993, 21.888], [0.818, 3.58, 18.648], [7.419, 9.746, 23.661], [5.672, 8.457, 23.282], [9.912, 8.136, 16.782], [2.174, 4.473, 21.698], [7.208, 2.787, 15.829], [3.923, 2.063, 23.72], [1.891, 4.317, 15.182], [7.541, 5.938, 15.123], [9.072, 5.486, 17.984], [9.176, 3.214, 23.286], [0.421, 0.629, 22.187], [5.677, 4.465, 21.701], [0.425, 2.063, 23.715], [5.922, 10.226, 17.62], [0.533, 0.526, 20.007], [6.168, 4.557, 17.544], [9.17, 8.458, 23.28], [9.117, 0.444, 19.402], [3.916, 9.747, 23.656], [7.42, 7.305, 23.708], [3.098, 4.325, 17.549], [0.964, 8.277, 19.611], [4.0, 5.734, 19.861], [8.729, 8.866, 18.941], [7.421, 5.874, 22.182], [9.315, 4.249, 19.593], [7.25, 0.467, 20.104], [1.933, 9.867, 17.46], [5.443, 10.138, 19.589], [0.59, 1.374, 15.696], [2.184, 9.765, 19.558], [3.918, 7.307, 23.708], [3.921, 4.502, 23.654], [2.125, 5.056, 19.267], [8.934, 1.778, 15.507], [0.417, 9.748, 23.652], [3.92, 5.876, 22.182], [10.085, 7.34, 18.644], [7.502, 5.528, 20.031], [7.425, 2.061, 23.723], [3.922, 0.629, 22.194], [0.423, 4.504, 23.649], [8.01, 4.617, 16.497], [5.675, 9.716, 21.703], [2.172, 6.996, 21.884], [5.676, 3.211, 23.288], [2.174, 1.743, 21.9], [9.734, 3.542, 16.13], [5.671, 6.989, 21.891], [1.442, 1.119, 12.949], [2.169, 9.719, 21.698], [9.173, 4.468, 21.698], [2.174, 3.215, 23.284], [5.674, 1.74, 21.906], [1.393, 3.083, 16.68], [9.231, 0.447, 17.36], [9.172, 1.744, 21.902], [7.423, 0.626, 22.195], [0.293, 5.728, 20.055], [0.652, 9.178, 14.458], [8.787, 2.475, 19.132], [2.17, 8.459, 23.277], [3.994, 8.848, 19.028], [5.882, 5.906, 18.972], [0.42, 5.878, 22.176], [7.426, 4.502, 23.656], [9.165, 9.719, 21.701], [2.675, 5.96, 16.233], [0.283, 9.895, 16.345], [0.422, 7.308, 23.704], [4.815, 3.216, 16.111], [8.149, 6.433, 12.979], [1.437, 6.319, 17.795], [4.073, 7.208, 16.774], [3.86, 0.68, 20.053], [5.717, 6.658, 15.807], [4.472, 5.153, 15.156], [6.564, 7.253, 17.686], [2.526, 1.127, 14.597], [1.909, 8.38, 12.33], [3.117, 9.665, 14.616], [8.823, 10.233, 15.097], [7.696, 9.014, 16.922], [7.102, 6.618, 11.214], [3.052, 1.924, 16.369], [2.387, 7.054, 14.486], [9.503, 9.892, 13.114], [4.09, 9.303, 16.703], [3.364, 4.937, 13.233]]}, "structure_after_r2SCAN": {"cell_angstrom": [10.5, 10.5, 29.0], "elements": "O O Si O Si O O O O O Si Si O O O O O O O Si O O Si O O O O O Si O O O O Si O Si O Si O O Si O O O Si O O O Si O Si Si Si Si Si O O O O O O O O O Si Si Si Si O Si O Si O O O Hf O O O O O O O Hf Hf O O O O O Hf Hf O O O O O O Hf Hf O O Hf O Hf O O Hf Hf O Hf Hf O O Hf O Hf O O Hf O O O O O O Hf O Hf O O Hf O O O Hf O Hf Hf O O Hf Hf O Y Y O O O Mg O O Mg O O O Y O O O Y Y Y", "tags": "1110110010000111110001001100101010111010100110110100000000110000011111112122121211122221112122111121111112211221122212222121222211221112112221121111111111111111111", "positions_angstrom": [[2.328, 3.412, 11.802], [10.435, 4.253, 9.726], [1.076, 0.661, 9.152], [2.556, 7.418, 8.747], [9.12, 2.948, 12.15], [5.96, 8.586, 14.909], [2.048, 0.667, 7.92], [3.734, 3.728, 5.986], [1.196, 9.684, 9.818], [0.396, 8.59, 7.702], [4.088, 7.032, 8.397], [5.14, 9.681, 6.868], [4.251, 5.845, 7.309], [9.089, 1.84, 13.342], [6.127, 2.286, 11.772], [7.887, 4.052, 12.361], [0.436, 7.327, 10.151], [10.418, 3.878, 12.14], [7.866, 5.01, 7.597], [4.957, 4.532, 6.671], [5.914, 10.472, 8.069], [8.114, 10.497, 9.55], [1.022, 4.642, 8.56], [4.654, 8.32, 7.607], [8.947, 2.042, 10.818], [10.057, 7.588, 12.545], [7.579, 8.41, 7.898], [7.849, 2.363, 8.337], [2.241, 8.603, 13.789], [9.134, 9.117, 5.826], [4.365, 2.238, 13.874], [1.551, 3.405, 7.648], [6.933, 4.109, 9.99], [1.189, 8.236, 9.05], [5.76, 0.06, 13.08], [0.893, 7.271, 11.709], [6.27, 8.895, 10.153], [7.139, 3.821, 8.417], [5.285, 7.963, 12.345], [9.204, 5.132, 5.454], [1.111, 4.383, 11.009], [6.347, 9.361, 5.792], [3.873, 10.435, 6.194], [2.156, 4.888, 9.707], [5.028, 1.436, 12.607], [7.524, 7.031, 5.711], [5.27, 4.757, 12.111], [10.144, 1.138, 8.611], [2.306, 0.413, 6.336], [1.52, 1.7, 10.267], [7.704, 5.474, 6.049], [7.001, 9.549, 8.892], [0.225, 5.644, 5.842], [2.143, 3.384, 6.106], [7.676, 8.526, 6.273], [5.615, 3.677, 7.888], [6.231, 4.824, 5.642], [2.024, 1.841, 5.603], [4.822, 6.785, 9.822], [7.71, 8.723, 12.968], [0.423, 7.21, 5.386], [0.58, 5.734, 7.436], [1.295, 9.807, 5.671], [1.266, 4.502, 5.277], [0.193, 8.676, 6.111], [5.883, 7.49, 10.849], [6.438, 3.869, 11.504], [8.744, 1.464, 9.324], [1.48, 5.774, 11.953], [6.141, 8.999, 13.328], [3.786, 1.153, 11.59], [2.277, 1.752, 11.683], [9.229, 7.278, 21.576], [0.847, 3.715, 18.484], [7.48, 10.031, 23.35], [5.732, 8.742, 22.97], [9.907, 8.194, 16.594], [2.234, 4.759, 21.386], [7.254, 2.786, 15.695], [3.984, 2.348, 23.409], [1.931, 4.356, 15.019], [7.588, 5.922, 14.939], [9.147, 5.56, 17.723], [9.236, 3.5, 22.974], [0.481, 0.915, 21.876], [5.738, 4.75, 21.39], [0.485, 2.349, 23.403], [5.97, 10.372, 17.328], [0.597, 0.76, 19.692], [6.224, 4.645, 17.364], [9.23, 8.743, 22.968], [9.157, 0.555, 19.16], [3.977, 10.033, 23.344], [7.481, 7.591, 23.397], [3.13, 4.384, 17.396], [0.946, 8.518, 19.301], [4.033, 5.961, 19.615], [8.705, 8.993, 18.741], [7.481, 6.16, 21.87], [9.426, 4.349, 19.32], [7.288, 0.734, 19.807], [2.049, 9.93, 17.166], [5.496, 10.377, 19.298], [0.656, 1.402, 15.556], [2.232, 9.956, 19.258], [3.979, 7.593, 23.396], [3.982, 4.788, 23.342], [2.187, 5.206, 19.065], [8.988, 1.79, 15.394], [0.477, 10.034, 23.341], [3.98, 6.162, 21.87], [10.053, 7.466, 18.462], [7.601, 5.806, 19.751], [7.486, 2.346, 23.411], [3.982, 0.915, 21.882], [0.483, 4.789, 23.338], [8.058, 4.617, 16.32], [5.735, 10.001, 21.392], [2.232, 7.281, 21.572], [5.736, 3.497, 22.977], [2.234, 2.029, 21.588], [9.791, 3.563, 15.939], [5.731, 7.275, 21.58], [1.464, 1.039, 12.847], [2.229, 10.005, 21.386], [9.234, 4.754, 21.387], [2.234, 3.5, 22.972], [5.735, 2.026, 21.595], [1.437, 3.139, 16.521], [9.263, 0.494, 17.137], [9.232, 2.029, 21.59], [7.483, 0.912, 21.883], [0.349, 5.928, 19.788], [0.797, 9.208, 14.316], [8.821, 2.621, 18.774], [2.23, 8.745, 22.966], [4.061, 9.037, 18.832], [5.932, 6.046, 18.748], [0.481, 6.164, 21.864], [7.486, 4.787, 23.345], [9.226, 10.004, 21.39], [2.74, 6.001, 16.074], [0.336, 9.913, 16.158], [0.482, 7.593, 23.392], [4.883, 3.22, 16.014], [8.246, 6.429, 12.853], [1.497, 6.452, 17.579], [4.164, 7.203, 16.634], [3.92, 0.936, 19.717], [5.787, 6.649, 15.623], [4.53, 5.136, 15.024], [6.622, 7.364, 17.453], [2.568, 1.129, 14.499], [2.011, 8.374, 12.173], [3.272, 9.686, 14.405], [8.926, 10.231, 14.904], [7.729, 9.095, 16.659], [7.165, 6.588, 11.105], [3.093, 1.981, 16.251], [2.505, 7.088, 14.326], [9.613, 9.912, 12.953], [4.193, 9.304, 16.501], [3.398, 4.898, 13.149]]}, "run_times": ["melt and quench of 2 cells with the learned potential PET-MAD, 64 runs (163 atoms): 2,088 to 6,359 s each on 4 vCPUs (AMD EPYC, Intel Xeon).", "r²SCAN relaxation, 127 runs (163 atoms): 118 to 863 s each on 16 vCPUs (AMD EPYC, Intel Xeon).", "HSE06 single point, 4 runs (163 atoms): 732 to 803 s each on 16 vCPUs (AMD EPYC, Intel Xeon)."]}